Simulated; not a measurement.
{"material": "amorphous Si₀.₆Al₀.₄O₁.₈ on monolayer MoSe₂", "family": "amorphous insulators on monolayer channels", "design": {"channel": "MoSe2", "host": "Si", "guest": "Al", "share": 0.4, "nitrogen": 0}, "what": "one periodic stack of amorphous Si₀.₆Al₀.₄O₁.₈ and monolayer MoSe₂, with two interfaces", "formula": "Al20Mo12H8O94Se24Si30", "method": "A stack is periodic, with one perfect trigonal prismatic sheet of 12 formula units between the two faces of a film of the insulator. The film was melted and quenched alone by the learned potential PET-MAD, with every mass set to 25 u, and four hydrogens on each face, which extra anions balance (two H₂O in an oxide). Restraints kept it within 21 Å, the anions apart, and each hydrogen on an anion near its face. That potential, with D3's dispersion, laid the sheet on the film and set the stack's height. Then r²SCAN+rVV10 relaxed its atoms for up to about eight steps at Γ, and r²SCAN at one other k-point lined up the sheet and the film's middle by the potentials at their atoms. The insulator's edges are medians over 6 cells of the glass alone, which PET-MAD quenched and r²SCAN relaxed. They are from PBE0 with 1/ε∞ of exact exchange, in one snapshot of PET-MAD's zero-point and 300 K vibrations. The sheet is cut from the 2H crystal, as r²SCAN+rVV10 relaxes that. Its edges are the free sheet's in HSE06, each moved as spin–orbit coupling moves r²SCAN's. The code is our DFT code, but for the crystal, the spin–orbit shifts and the glass's ε∞, which are VASP's.", "check_against_measurements": {"summary": "This method failed its check, against 20 barriers for holes by photoemission on MoS₂ and WS₂ of one or more layers. A change of insulator was 1.31 eV off (root mean square), where 0.5 was allowed and predicting no change gives 1.28. The values were 1.0 eV off, and the worst, one each of TiO₂ and ZnO, 2.5 eV. Three changes of channel on silica were 0.95 eV off, against 0.57. Six conduction edges by internal photoemission were from 0.4 eV too low to 1.4 eV too high. These figures are from before hydrogen was tethered to the anions in the melt. The channel's gap, which the barrier for electrons subtracts, is unchecked, as are the density, the permittivity and the bonds.", "properties": {}}, "caveats": ["The barriers rest on the dipoles of the film's faces, which the potential and the assumed amount of hydrogen set, and the standard errors leave that out. The potential feels no long-range field, and nothing keeps a film unpolarised. So a stack's barriers are for the film's middle, between faces whose own can differ by 2 eV. An insulator that is grown on a sheet may meet it quite differently, and its screening of the sheet's gap isn't included.", "A stack has a gap if r²SCAN gives it over 0.3 eV at its one k-point. The others are averaged in, and the mean is unsound if they are the majority.", "By our own rule, a cell is partly crystallised if its cations' strongest Bragg peak is over half a perfect crystal's. Glassy ones have 0.15 to 0.4 of it, and some lie between.", "The hybrid's gaps of these glasses can miss those of real films by about 2 eV either way. Silica's is 9.9 eV against a measured 8.9 (Afanas'ev and Stesmans, 2000).", "The quick quench leaves defects in some films, such as molecules of water, or silicon with under four anions."], "this_stack": {"electron_barrier_ev": 1.711, "hole_barrier_ev": 5.201, "r2scan_gap_at_one_k_point_ev": 1.981}, "mean_of_all_stacks": {"electron_barrier_ev": 2.117, "hole_barrier_ev": 4.793, "percent_with_a_gap": 100.0}, "partly_crystallised": false, "strongest_bragg_peak_of_the_cations": 0.193, "closest_pair_across_without_hydrogen": {"atoms": "Se–Al", "angstrom": 2.5}, "hydrogens_on_no_anion": 0, "oxygens_with_two_or_more_hydrogens": 0, "silicons_with_under_four_anions": 0, "quench_ps": 13.8, "structure_from_learned_potential": {"lattice_angstrom": [[11.46, 0.0, 0.0], [-5.73, 9.924, 0.0], [0.0, 0.0, 28.086]], "sites_fractional": [["Mo", 0.1784, 0.6407, 0.0649], ["Se", 0.8471, 0.3061, 0.0074], ["Se", 0.8455, 0.3064, 0.1235], ["Mo", 0.3451, 0.9728, 0.0646], ["Se", 0.0109, 0.6404, 0.0067], ["Se", 0.0112, 0.6399, 0.1242], ["Mo", 0.179, 0.1396, 0.0641], ["Se", 0.8449, 0.8065, 0.0058], ["Se", 0.8435, 0.806, 0.1237], ["Mo", 0.3461, 0.4734, 0.064], ["Se", 0.0113, 0.1393, 0.0058], ["Se", 0.0119, 0.1392, 0.1231], ["Mo", 0.511, 0.8059, 0.065], ["Se", 0.1787, 0.4743, 0.0058], ["Se", 0.1803, 0.4746, 0.123], ["Mo", 0.513, 0.3062, 0.0634], ["Se", 0.1779, 0.972, 0.0056], ["Se", 0.1789, 0.9742, 0.1234], ["Mo", 0.6778, 0.6395, 0.0645], ["Se", 0.3453, 0.3062, 0.0047], ["Se", 0.3477, 0.3067, 0.1217], ["Mo", 0.8438, 0.9725, 0.0647], ["Se", 0.5122, 0.6408, 0.0054], ["Se", 0.5107, 0.6388, 0.1235], ["Mo", 0.677, 0.1374, 0.0647], ["Se", 0.3447, 0.8061, 0.0057], ["Se", 0.3449, 0.8069, 0.1239], ["Mo", 0.8452, 0.4746, 0.0649], ["Se", 0.5119, 0.138, 0.0052], ["Se", 0.5117, 0.1398, 0.1232], ["Mo", 0.0113, 0.8066, 0.0651], ["Se", 0.68, 0.4745, 0.0052], ["Se", 0.6772, 0.4725, 0.1232], ["Mo", 0.0143, 0.3068, 0.0651], ["Se", 0.6766, 0.9715, 0.006], ["Se", 0.6774, 0.9726, 0.124], ["Si", 0.784, 0.0354, 0.8731], ["O", 0.4496, 0.0233, 0.6217], ["Si", 0.1847, 0.386, 0.2517], ["Al", 0.2109, 0.8401, 0.3711], ["O", 0.9921, 0.5169, 0.4731], ["Si", 0.5184, 0.7621, 0.6673], ["O", 0.9003, 0.3034, 0.517], ["O", 0.7405, 0.0449, 0.8182], ["Si", 0.0366, 0.672, 0.4588], ["Al", 0.2082, 0.7608, 0.6995], ["O", 0.3161, 0.5727, 0.4103], ["O", 0.1287, 0.0753, 0.7659], ["O", 0.5708, 0.2909, 0.6235], ["O", 0.895, 0.4512, 0.9105], ["O", 0.714, 0.3494, 0.4499], ["O", 0.658, 0.8141, 0.6931], ["Al", 0.6111, 0.9806, 0.4445], ["O", 0.128, 0.2048, 0.6925], ["O", 0.3304, 0.3707, 0.6306], ["Al", 0.2109, 0.1927, 0.6428], ["O", 0.7529, 0.4121, 0.7056], ["O", 0.774, 0.2272, 0.7544], ["O", 0.9977, 0.7528, 0.2568], ["Al", 0.9086, 0.3111, 0.9168], ["O", 0.2024, 0.3142, 0.2036], ["O", 0.126, 0.6434, 0.7442], ["O", 0.5989, 0.307, 0.7796], ["O", 0.2501, 0.9173, 0.7193], ["O", 0.5011, 0.6147, 0.3444], ["Al", 0.5889, 0.195, 0.4653], ["O", 0.3335, 0.2201, 0.5675], ["O", 0.3898, 0.8009, 0.6704], ["O", 0.8901, 0.4776, 0.6254], ["O", 0.7359, 0.1969, 0.5871], ["O", 0.3228, 0.7917, 0.5742], ["Si", 0.0309, 0.6616, 0.7824], ["Si", 0.3853, 0.2951, 0.3616], ["Al", 0.942, 0.6695, 0.6262], ["O", 0.2771, 0.2006, 0.4749], ["O", 0.56, 0.0901, 0.416], ["O", 0.8954, 0.8784, 0.4049], ["Al", 0.3907, 0.8781, 0.3061], ["O", 0.6894, 0.8843, 0.8939], ["Si", 0.0514, 0.2292, 0.8567], ["O", 0.9832, 0.556, 0.8263], ["O", 0.052, 0.7403, 0.5106], ["Si", 0.77, 0.5571, 0.7202], ["Si", 0.084, 0.8678, 0.2961], ["O", 0.4776, 0.1749, 0.5082], ["Si", 0.7168, 0.5511, 0.5498], ["Si", 0.7796, 0.1554, 0.5378], ["O", 0.5599, 0.8508, 0.6139], ["O", 0.5611, 0.479, 0.8339], ["O", 0.9556, 0.1051, 0.3612], ["O", 0.3769, 0.3267, 0.7725], ["O", 0.9168, 0.6681, 0.4287], ["O", 0.7774, 0.6607, 0.3493], ["O", 0.4289, 0.4911, 0.4977], ["O", 0.061, 0.3241, 0.9005], ["O", 0.4949, 0.0428, 0.325], ["O", 0.624, 0.5251, 0.7407], ["Si", 0.8333, 0.9697, 0.3811], ["Al", 0.6811, 0.7197, 0.3223], ["O", 0.0667, 0.7193, 0.9016], ["Al", 0.0901, 0.1383, 0.3261], ["Si", 0.9412, 0.583, 0.8789], ["O", 0.8465, 0.6589, 0.5772], ["O", 0.0535, 0.8584, 0.5996], ["Si", 0.8483, 0.1588, 0.7819], ["O", 0.4365, 0.8216, 0.2577], ["Al", 0.2932, 0.3568, 0.4677], ["O", 0.0697, 0.0992, 0.6073], ["O", 0.0971, 0.4566, 0.236], ["Si", 0.3113, 0.5016, 0.634], ["O", 0.3368, 0.1564, 0.6607], ["O", 0.3274, 0.7818, 0.3606], ["Al", 0.8059, 0.8192, 0.6744], ["O", 0.6061, 0.7479, 0.5267], ["Si", 0.4708, 0.1503, 0.6547], ["Al", 0.6939, 0.8684, 0.568], ["O", 0.5777, 0.6595, 0.4329], ["Si", 0.0269, 0.0794, 0.7233], ["O", 0.3482, 0.5812, 0.5833], ["O", 0.7535, 0.9937, 0.4229], ["O", 0.3089, 0.9987, 0.3933], ["Si", 0.4484, 0.5683, 0.3994], ["O", 0.2481, 0.6198, 0.4965], ["O", 0.2293, 0.8777, 0.3021], ["Si", 0.4652, 0.5239, 0.2922], ["O", 0.9753, 0.9278, 0.5322], ["O", 0.3119, 0.0905, 0.8118], ["Si", 0.9747, 0.9527, 0.5894], ["O", 0.4362, 0.6023, 0.6688], ["O", 0.9012, 0.0908, 0.7438], ["O", 0.5871, 0.5063, 0.5829], ["Si", 0.5389, 0.4103, 0.7827], ["O", 0.8003, 0.0307, 0.55], ["O", 0.81, 0.6065, 0.8752], ["O", 0.234, 0.1833, 0.3589], ["Si", 0.4255, 0.8768, 0.6155], ["O", 0.6964, 0.5948, 0.498], ["Al", 0.459, 0.3512, 0.5981], ["O", 0.1216, 0.2774, 0.292], ["O", 0.8903, 0.6348, 0.7569], ["Al", 0.3262, 0.7257, 0.4234], ["Si", 0.4597, 0.09, 0.3736], ["O", 0.6644, 0.1019, 0.4956], ["Al", 0.8286, 0.4004, 0.4924], ["O", 0.8176, 0.8683, 0.6117], ["Si", 0.6699, 0.2722, 0.7366], ["O", 0.193, 0.2421, 0.8406], ["O", 0.9802, 0.2655, 0.8123], ["O", 0.7347, 0.881, 0.3376], ["O", 0.9425, 0.0716, 0.8704], ["O", 0.6085, 0.627, 0.2694], ["Al", 0.7393, 0.3439, 0.6006], ["O", 0.5576, 0.1585, 0.7012], ["O", 0.1005, 0.6842, 0.6486], ["O", 0.4375, 0.3808, 0.3118], ["O", 0.3967, 0.4047, 0.4049], ["O", 0.3369, 0.5119, 0.2647], ["Al", 0.0602, 0.5186, 0.627], ["O", 0.068, 0.9964, 0.2922], ["O", 0.1679, 0.4731, 0.6533], ["Si", 0.8965, 0.749, 0.3851], ["Al", 0.2068, 0.9583, 0.773], ["O", 0.4903, 0.2454, 0.3745], ["Si", 0.2691, 0.6398, 0.552], ["O", 0.8168, 0.6636, 0.6732], ["O", 0.7468, 0.4227, 0.5443], ["O", 0.1016, 0.8124, 0.8039], ["O", 0.1442, 0.348, 0.4806], ["O", 0.0401, 0.8004, 0.3534], ["Si", 0.2603, 0.194, 0.8001], ["O", 0.1703, 0.7367, 0.4266], ["Al", 0.0865, 0.4456, 0.5018], ["O", 0.1078, 0.5304, 0.5659], ["Si", 0.5715, 0.6249, 0.4899], ["O", 0.2336, 0.9852, 0.5269], ["O", 0.958, 0.933, 0.6981], ["O", 0.7788, 0.1497, 0.9053], ["Si", 0.0833, 0.8744, 0.5378], ["Si", 0.3293, 0.1475, 0.5172], ["O", 0.4652, 0.8371, 0.4538], ["H", 0.1821, 0.2238, 0.2103], ["H", 0.3911, 0.7275, 0.25], ["H", 0.9138, 0.7441, 0.2465], ["H", 0.0462, 0.4682, 0.2607], ["H", 0.1145, 0.7863, 0.8771], ["H", 0.6291, 0.8175, 0.8717], ["H", 0.8315, 0.6979, 0.881], ["H", 0.65, 0.5188, 0.8489]]}, "structure_after_r2scan": {"lattice_angstrom": [[11.46, 0.0, 0.0], [-5.73, 9.924, 0.0], [0.0, 0.0, 28.086]], "sites_fractional": [["Mo", 0.2462, 0.6356, 0.0646], ["Se", 0.9137, 0.3039, 0.0076], ["Se", 0.9131, 0.302, 0.1227], ["Mo", 0.4131, 0.9695, 0.0646], ["Se", 0.0803, 0.6366, 0.0059], ["Se", 0.0805, 0.6368, 0.1245], ["Mo", 0.2467, 0.1357, 0.0643], ["Se", 0.9131, 0.8027, 0.0055], ["Se", 0.9132, 0.8034, 0.1239], ["Mo", 0.4142, 0.4698, 0.0642], ["Se", 0.0806, 0.1357, 0.005], ["Se", 0.0796, 0.1354, 0.1233], ["Mo", 0.5799, 0.8024, 0.0647], ["Se", 0.2484, 0.4705, 0.0049], ["Se", 0.2489, 0.4707, 0.1231], ["Mo", 0.5808, 0.3024, 0.0645], ["Se", 0.2461, 0.9685, 0.0053], ["Se", 0.2468, 0.9697, 0.1238], ["Mo", 0.746, 0.6364, 0.0649], ["Se", 0.4141, 0.3024, 0.0051], ["Se", 0.4145, 0.3028, 0.1232], ["Mo", 0.9129, 0.9699, 0.0644], ["Se", 0.5807, 0.6367, 0.0052], ["Se", 0.579, 0.6358, 0.124], ["Mo", 0.7437, 0.1332, 0.0644], ["Se", 0.4129, 0.8024, 0.0054], ["Se", 0.413, 0.8026, 0.1239], ["Mo", 0.9134, 0.4726, 0.0651], ["Se", 0.5787, 0.1352, 0.0051], ["Se", 0.5795, 0.1354, 0.1239], ["Mo", 0.0801, 0.8026, 0.0648], ["Se", 0.7463, 0.471, 0.0058], ["Se", 0.7461, 0.4699, 0.1242], ["Mo", 0.0835, 0.3035, 0.0644], ["Se", 0.7457, 0.9682, 0.0054], ["Se", 0.7459, 0.9689, 0.124], ["Si", 0.7791, 0.0414, 0.8704], ["O", 0.4326, 0.0267, 0.6212], ["Si", 0.1805, 0.3682, 0.2463], ["Al", 0.1877, 0.8337, 0.3739], ["O", 0.9696, 0.5182, 0.4743], ["Si", 0.5042, 0.7686, 0.6665], ["O", 0.8796, 0.3048, 0.517], ["O", 0.7333, 0.0592, 0.8163], ["Si", 0.0147, 0.6737, 0.4613], ["Al", 0.1921, 0.764, 0.6988], ["O", 0.2963, 0.5737, 0.4133], ["O", 0.1195, 0.0809, 0.7627], ["O", 0.5552, 0.2933, 0.6228], ["O", 0.8914, 0.4492, 0.91], ["O", 0.6907, 0.3481, 0.4495], ["O", 0.6436, 0.8229, 0.6926], ["Al", 0.5874, 0.9808, 0.4463], ["O", 0.1157, 0.2081, 0.6889], ["O", 0.316, 0.377, 0.6297], ["Al", 0.1978, 0.196, 0.6385], ["O", 0.7381, 0.4173, 0.7029], ["O", 0.7697, 0.238, 0.751], ["O", 0.9717, 0.7417, 0.2603], ["Al", 0.9088, 0.3119, 0.9188], ["O", 0.2491, 0.3091, 0.2092], ["O", 0.1132, 0.6464, 0.7432], ["O", 0.5916, 0.3131, 0.778], ["O", 0.2382, 0.9218, 0.7175], ["O", 0.478, 0.6137, 0.3454], ["Al", 0.564, 0.1962, 0.4662], ["O", 0.3101, 0.2187, 0.5708], ["O", 0.3746, 0.8046, 0.6696], ["O", 0.876, 0.4828, 0.624], ["O", 0.72, 0.1993, 0.588], ["O", 0.3047, 0.7951, 0.5737], ["Si", 0.0186, 0.6643, 0.782], ["Si", 0.3617, 0.2959, 0.3632], ["Al", 0.9256, 0.6734, 0.6256], ["O", 0.2564, 0.2041, 0.4772], ["O", 0.5263, 0.0833, 0.4189], ["O", 0.873, 0.8817, 0.4063], ["Al", 0.3698, 0.8705, 0.311], ["O", 0.6919, 0.8862, 0.8874], ["Si", 0.0455, 0.2355, 0.8535], ["O", 0.9721, 0.5584, 0.8255], ["O", 0.0367, 0.7413, 0.5135], ["Si", 0.7575, 0.5622, 0.7194], ["Si", 0.0607, 0.8568, 0.2988], ["O", 0.4612, 0.187, 0.5112], ["Si", 0.6993, 0.5533, 0.5498], ["Si", 0.7597, 0.1571, 0.538], ["O", 0.5437, 0.8559, 0.6125], ["O", 0.5464, 0.4758, 0.8337], ["O", 0.9327, 0.1039, 0.3599], ["O", 0.3688, 0.3307, 0.7689], ["O", 0.8949, 0.6744, 0.433], ["O", 0.752, 0.6598, 0.3532], ["O", 0.4103, 0.4925, 0.4987], ["O", 0.0589, 0.3271, 0.8983], ["O", 0.4662, 0.0398, 0.3271], ["O", 0.6133, 0.5319, 0.7406], ["Si", 0.8104, 0.9712, 0.3813], ["Al", 0.6588, 0.7186, 0.3236], ["O", 0.0492, 0.7167, 0.9025], ["Al", 0.0669, 0.1335, 0.3247], ["Si", 0.9286, 0.5791, 0.879], ["O", 0.8289, 0.6626, 0.5769], ["O", 0.0361, 0.864, 0.5999], ["Si", 0.8424, 0.1691, 0.7799], ["O", 0.4192, 0.8067, 0.266], ["Al", 0.2739, 0.3607, 0.4681], ["O", 0.0501, 0.1048, 0.6051], ["O", 0.0937, 0.425, 0.2186], ["Si", 0.2981, 0.5078, 0.633], ["O", 0.324, 0.1631, 0.661], ["O", 0.3149, 0.7869, 0.3677], ["Al", 0.7906, 0.8248, 0.6741], ["O", 0.5894, 0.7481, 0.5275], ["Si", 0.4562, 0.154, 0.6548], ["Al", 0.6769, 0.8712, 0.5674], ["O", 0.5583, 0.6614, 0.4334], ["Si", 0.0163, 0.0849, 0.7208], ["O", 0.3334, 0.5869, 0.582], ["O", 0.7296, 0.9982, 0.4223], ["O", 0.2768, 0.9965, 0.394], ["Si", 0.4277, 0.5701, 0.4004], ["O", 0.2277, 0.6248, 0.4957], ["O", 0.2031, 0.8593, 0.3057], ["Si", 0.4447, 0.5228, 0.2932], ["O", 0.958, 0.9295, 0.5315], ["O", 0.3025, 0.095, 0.8086], ["Si", 0.9559, 0.9569, 0.5886], ["O", 0.4256, 0.6091, 0.6668], ["O", 0.8917, 0.0972, 0.7418], ["O", 0.5699, 0.5081, 0.583], ["Si", 0.529, 0.4143, 0.7816], ["O", 0.7821, 0.0328, 0.5486], ["O", 0.7946, 0.5979, 0.8737], ["O", 0.2088, 0.1897, 0.3601], ["Si", 0.4087, 0.8805, 0.6147], ["O", 0.6771, 0.5941, 0.4978], ["Al", 0.4433, 0.3535, 0.5989], ["O", 0.0937, 0.2596, 0.2849], ["O", 0.8786, 0.6368, 0.7557], ["Al", 0.3048, 0.7241, 0.4305], ["Si", 0.4291, 0.0858, 0.3756], ["O", 0.6418, 0.105, 0.4968], ["Al", 0.8058, 0.3995, 0.4918], ["O", 0.7996, 0.8721, 0.611], ["Si", 0.661, 0.2783, 0.7347], ["O", 0.1868, 0.249, 0.8367], ["O", 0.9765, 0.2753, 0.809], ["O", 0.7102, 0.8795, 0.3387], ["O", 0.9364, 0.0763, 0.8646], ["O", 0.5886, 0.6253, 0.2711], ["Al", 0.7243, 0.3474, 0.6007], ["O", 0.5471, 0.1621, 0.7001], ["O", 0.0853, 0.6897, 0.6476], ["O", 0.42, 0.3813, 0.314], ["O", 0.3752, 0.406, 0.4066], ["O", 0.3132, 0.5061, 0.2671], ["Al", 0.0454, 0.5237, 0.6267], ["O", 0.0518, 0.9893, 0.2947], ["O", 0.1562, 0.482, 0.6527], ["Si", 0.8735, 0.7506, 0.3877], ["Al", 0.1938, 0.9617, 0.7713], ["O", 0.4625, 0.2421, 0.3777], ["Si", 0.2523, 0.6437, 0.5512], ["O", 0.8026, 0.6695, 0.6728], ["O", 0.7292, 0.4248, 0.5442], ["O", 0.0887, 0.8164, 0.8021], ["O", 0.1258, 0.3518, 0.4826], ["O", 0.0154, 0.795, 0.3565], ["Si", 0.2518, 0.1989, 0.7967], ["O", 0.1479, 0.7359, 0.4294], ["Al", 0.0638, 0.4465, 0.5028], ["O", 0.0916, 0.5325, 0.5654], ["Si", 0.553, 0.6257, 0.4902], ["O", 0.2174, 0.9884, 0.5274], ["O", 0.9453, 0.9373, 0.6961], ["O", 0.7772, 0.153, 0.9046], ["Si", 0.067, 0.8778, 0.5387], ["Si", 0.3094, 0.1516, 0.5192], ["O", 0.4459, 0.837, 0.4604], ["H", 0.2143, 0.2139, 0.2125], ["H", 0.3645, 0.7156, 0.2552], ["H", 0.9016, 0.7462, 0.2432], ["H", 0.0047, 0.3924, 0.2315], ["H", 0.0921, 0.7902, 0.8801], ["H", 0.5962, 0.8458, 0.8916], ["H", 0.8054, 0.6794, 0.8878], ["H", 0.6345, 0.5149, 0.8496]]}, "definitions": "The barrier for holes is the channel's valence edge less the insulator's, and that for electrons is the insulator's conduction edge less the channel's. By our own rule, the glass's valence edge passes over one filled level for every 20 anions, which in oxides usually puts it 0.2 to 0.7 eV under the highest, and with nitrogen can put it further. Its conduction edge passes over up to as many empty levels that are spread over fewer than ten atoms.", "run_times": ["r²SCAN and HSE06 on the channel in our DFT code, 2 runs (3 to 12 atoms): 10 to 58 s each on 16 vCPUs (AMD EPYC).", "melt, quench and vibrations of the glass with PET-MAD, 6 runs (112 atoms): 2,626 to 3,510 s each on 4 vCPUs (AMD EPYC).", "r²SCAN relaxation of the glass in our DFT code, 6 runs (112 atoms): 91 to 248 s each on 16 vCPUs (AMD EPYC, Intel Xeon).", "levels of the glass in our DFT code, once with HSE06 and twice with dielectric-dependent PBE0, 6 runs (112 atoms): 170 to 353 s each on 16 vCPUs (AMD EPYC, Intel Xeon).", "melt and quench of the film with PET-MAD, 16 runs (152 atoms): 1,633 to 2,027 s each on 4 vCPUs (AMD EPYC).", "relaxation of the sheet on the film with PET-MAD and D3, 16 runs (188 atoms): 135 to 854 s each on 4 vCPUs (AMD EPYC, Intel Xeon).", "r²SCAN+rVV10 relaxation of the stack in our DFT code, 16 runs (188 atoms): 65 to 359 s each on 16 vCPUs (AMD EPYC, Intel Xeon)."]}